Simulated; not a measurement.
{"formula": "Ag3AlTe4", "space_group": "I-42m", "property": "plasma frequency and Fermi velocity", "method": {"name": "r²SCAN+rVV10", "program": "The DFT code and BoltzTraP2 26.3.1", "known_error": "In our tests on 28 metals, its plasma frequencies missed the measured ones by 13% in the median and were mostly too high, most of all in the magnets Fe and FeSn, at 1.7 and 2.6 times the measured."}, "notes": ["BoltzTraP2 interpolated the bands from 288 irreducible k-points. The sums over the Fermi surface are at 300 K, without spin–orbit coupling. The plasma frequency is Drude's, unscreened. All electrons are taken to have one mean free path λ, which isn't calculated. Correlations that make electrons heavier are left out."], "structure": {"cell": {"a": 6.186, "c": 12.697}, "sites": [["Ag", "2a", 0, 0, 0], ["Ag", "4d", 0, 0.5, 0.25], ["Al", "2b", 0, 0, 0.5], ["Te", "8i", 0.2423, 0.2423, 0.3791]], "relaxed_in": "r²SCAN+rVV10", "starting_structure": "a calculated one from the Alexandria database"}, "values": {"plasma_frequency_eV": 2.92, "rms_fermi_velocity_1e5_m_per_s": 3.72, "resistivity_times_mean_free_path_1e-16_ohm_m2": 24.0, "lowest_plasma_frequency_eV": 2.9, "highest_plasma_frequency_eV": 2.97, "resistivity_times_mean_free_path_along_best_axis_1e-16_ohm_m2": 23.4, "resistivity_times_mean_free_path_along_worst_axis_1e-16_ohm_m2": 25.4}, "ground_state": {"method": "r²SCAN+rVV10", "program": "dft", "energy_above_hull_meV_per_atom": 88, "magnetic_order": "none"}, "notes_on_the_results": {"notes": ["The plasma frequency is 2.90 eV in the ab plane and 2.97 along c, with a root mean square of 2.92. On their own k-mesh, these sums have 0.72 states per eV and atom at the Fermi level.", "The resistivity times λ is 23.4 × 10⁻¹⁶ Ω m² in the ab plane and 25.4 along c, with a harmonic mean of 24.0."]}, "run_times": {"this_property": ["r²SCAN+rVV10 single point with band energies (8 atoms, 200 k-points, bands at 46 k-points): 49 s on 4 vCPUs (Intel Xeon).", "r²SCAN+rVV10 single point with band energies, 4 runs (8 atoms, 200 k-points): from 13 s (bands at 288 k-points) to 63 s (bands at 320 k-points) on 16 vCPUs, summing to 1.9 min.", "BoltzTraP2, band interpolation and Boltzmann transport, 3 runs (8 atoms, 4 bands): from 3 s (46 irreducible k-points) to 3 s (288 irreducible k-points) on 4 vCPUs (AMD EPYC), summing to 9 s.", "Together these used 34 vCPU-minutes."]}}